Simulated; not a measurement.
{"formula": "InO(OH)", "space_group": "P2_13", "property": "refractive index and optical absorption", "method": {"name": "r²SCAN by independent particles, moved to HSE06's gap, without excitons, local fields, phonons or spin–orbit coupling", "program": "dft", "known_error": "In our tests on 54 crystals with direct gaps over 1.2 eV, it missed the refractive index measured below the gap by 3% on average, while Abbe numbers were about a quarter too high, and absorption near the edge was often only half the measured."}, "notes": ["The onsets share the error of HSE06's gap. In our tests on 31 oxides and halides of Zn, Cd, Ga, In, Ge, Sn or Sb, HSE06's gap was nearly always narrower than the measured one, by 0.55 eV on average.", "The remaining notes are on the crystal's structure and ground state.", "The gap of an oxide of Zn, Cd, In or tetravalent Sn in r²SCAN is often half the real one."], "values": {"refractive_index_at_long_wavelengths": 1.94, "electronic_permittivity": 3.78, "refractive_index_at_589_nm": 1.99, "abbe_number": 27, "onset_of_direct_absorption_at_1_per_μm_eV": 3.53, "onset_above_band_gap_eV": 0.17, "onset_of_direct_absorption_at_10_per_μm_eV": 4.69, "direct_absorption_at_589_nm_per_μm": 0, "efficiency_of_an_ideal_solar_cell_0.5_μm_thick_by_direct_absorption_percent": 1.2}, "structure": {"cell": {"a": 5.343}, "sites": [["In", "4a", 0.011, 0.011, 0.011], ["O", "4a", 0.3628, 0.3628, 0.3628], ["O", "4a", 0.6355, 0.6355, 0.6355], ["H", "4a", 0.4742, 0.4742, 0.4742]], "relaxed_in": "r²SCAN", "starting_structure": "a calculated one from the Open Quantum Materials Database"}, "ground_state": {"method": "r²SCAN", "program": "dft", "energy_above_hull_meV_per_atom": 35, "magnetic_order": "none"}, "notes_on_the_results": {"notes": ["Every transition is moved up by 0.95 eV, which makes the least direct gap 3.37 eV, as in HSE06. That is also its band gap, to within 0.02 eV.", "The transition across r²SCAN's least direct gap, at Γ, is forbidden or nearly so: its Kane energy 2|p|²/m is under 0.01 eV. The first transition at that point whose mean Kane energy is 1 eV or more lies 0.16 eV higher.", "Up to 10 eV, the mean ε₂, smoothed by 0.1 eV, has a peak of 4.5 at 8.1 eV.", "The remaining notes are on the crystal's structure and ground state.", "The crystal lies 35 meV per atom above another structure of this formula, a measured one (COD 1527723) in space group Pmn2_1."]}, "run_times": {"this_property": ["HSE06 single point with band energies (16 atoms, 54 k-points, bands at 3 k-points): 17 s on 16 vCPUs (AMD EPYC).", "r²SCAN single point with independent-particle optics (16 atoms, 108 k-points, 91 bands, k·p interpolation between the k-points): 29 s on 4 vCPUs (AMD EPYC).", "r²SCAN single point with independent-particle optics (16 atoms, 108 k-points, 1 k-point for the optics, 22 empty bands): 11 s on 4 vCPUs (AMD EPYC).", "Together these used 7.2 vCPU-minutes."]}}